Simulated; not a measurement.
{"fragment": "CH3C(CH)OH", "formula": "C3H5O", "face": "Mo(110)", "about": "Part of a network of reactions for the thermal atomic layer deposition of Mo on itself. The slab was cut from the crystal at rev-vdW-DF2's lattice (a = 3.149 Å), and is 6.7 Å thick, with its lowest 50% of atoms held. In rev-vdW-DF2's tests of this slab with Cl, CO and an adatom, a finer k-mesh than the energies' moved an energy of adsorption by up to 0.03 eV (1.5%), a wider cell (where the site was the same) by 0.02 eV (0.8%), and more held layers by 0.02 eV (0.9%), where the percentages are of those energies' mean size. ", "method": "Plane-wave PAW DFT. rev-vdW-DF2 made the structures and vibrations, from starts that learned potentials proposed, and r²SCAN+rVV10, optB88-vdW and RPBE are single points on those structures. optB88-vdW is close kin to rev-vdW-DF2, so their agreement shows little, and RPBE has no dispersion, so it binds large fragments too weakly. A star marks what is adsorbed. Each fragment is alone in its cell on a clean face, where a film that grows is crowded and rough. Energies are electronic, with no zero-point energy unless they say so. The slab is Mo64, with its lowest 32 atoms held, in a cell of 1.12 nm² by 25 Å, with a dipole correction. Its k-mesh is 2×2 shifted for structures and 3×3 for energies, which are extrapolated from a Gaussian smearing of 0.2 eV. Each energy had a search for lower electronic states. rev-vdW-DF2's also tested for a magnet, and the other methods have spin only where it found one. Free molecules and solids were relaxed in rev-vdW-DF2 too, in cells and meshes of their own, and each method has one cutoff for them and the slab. Atoms count as bonded within 1.22 times the sum of their covalent radii plus 0.1 Å, and hollows of different stacking aren't told apart. Wavenumbers are with the slab held still, so by the reduced mass the stretch of a bond to one of its atoms is too low, by up to about half where that atom is much the lighter.", "search": "The learned potential PET-MAD relaxed 112 starts, which were made by docking it at random sites. It then tried 64 changes to the lowest. Another learned potential relaxed 144 more starts. DFT relaxed 5 of the proposed structures.", "known_errors": ["Against 9 binding energies of H, O and small molecules on Ru, Rh and Ir, derived from measurements, the mean absolute error was 0.33 eV (29% of the mean size) in rev-vdW-DF2, 0.49 (43%) in r²SCAN+rVV10, 0.33 (29%) in optB88-vdW and 0.29 (25%) in RPBE. In rev-vdW-DF2, all of them were too strong. RPBE's error is mostly that of NH₃ and two alkanes, which it binds too weakly or not at all. In rev-vdW-DF2, 7 differences between them of over 0.2 eV (0.61 on average) were 25% off, and 100% had the right sign. So rev-vdW-DF2 missed our pass mark (0.2 eV and 25%, with differences under 50% off and 85% right in sign). Trends between faces are barely tested. No measured case had a halogen, a precursor or a large ligand, or was on Mo or a compound.", "A random 75 early fragments were searched again, about three times as hard and from another seed. In rev-vdW-DF2 that found a state over 0.1 eV lower (3% of a mean formation energy) in 6 of them, by at most 0.8 eV. The larger ones among them had had about 50 to 65 starts on PET-MAD, where later ones have 112."], "first_starts_that_became_something_else_on_PET-MAD": {"CH3CCH* + OH*": 18}, "formation_energy_eV": {"reaction": "3 CH4(g) + H2O(g) → CH3C(CH)OH* + 4.5 H2(g)", "rev-vdW-DF2": 1.59, "r²SCAN+rVV10": 1.8, "optB88-vdW": 1.62, "RPBE": 3.07, "range": "1.48 eV, 73% of their mean size (0.21 eV without RPBE)", "signs": "agree"}, "in_rev-vdW-DF2": {"bonded": "C to 3 Mo; H to 1 Mo; C to 1 Mo; O to 1 Mo", "bonds_to_the_slab_Å": {"C1–Mo(s)": [2.18, 2.25, 2.27], "H2–Mo(s)": [2.14], "C3–Mo(s)": [2.23], "O8–Mo(s)": [2.2]}, "own_bonds_Å": {"C1–H2": 1.14, "C1–C3": 1.45, "C3–C4": 1.51, "C4–H5": 1.1, "C4–H6": 1.1, "C4–H7": 1.11, "C3–O8": 1.48, "O8–H9": 0.98}, "bader_charge_e": -0.98, "bader_charges_e": {"C1": -0.69, "H2": 0.0, "C3": 0.16, "C4": 0.04, "H5": 0.02, "H6": 0.01, "H7": 0.0, "O8": -1.07, "H9": 0.55}, "work_function_eV": {"clean": 4.84, "with_it": 4.37}, "d_band_centre_of_the_bonded_atoms_when_clean_eV": -0.21, "largest_move_of_a_slab_atom_Å": 0.16, "wavenumbers_cm-1": "112 127 175 222 248 308 350 459 474 490 553 632 730 919 987 998 1123 1157 1238 1351 1415 1427 2536 2898 2991 3026 3450", "poses_and_their_eV_above_it_on_the_structures_mesh": [["C to 3 Mo; H to 1 Mo; C to 1 Mo; O to 1 Mo", 0.0], ["C to 3 Mo; H to 1 Mo; C to 1 Mo; O to 1 Mo", 0.21], ["C to 3 Mo; C to 1 Mo; O to 2 Mo", 0.38], ["C to 3 Mo; H to 1 Mo", 0.52]], "structure_Å": "C1 0.00 0.00 1.50; H2 -0.80 0.60 2.06; C3 1.32 0.12 2.11; C4 1.58 0.95 3.34; H5 2.66 1.10 3.49; H6 1.11 1.94 3.23; H7 1.17 0.46 4.24; O8 2.02 -1.18 2.23; H9 1.38 -1.85 2.56; Mo(s) 1.45 0.99 0.06; Mo(s) -1.34 1.06 0.05; Mo(s) -0.40 -1.57 0.04; Mo(s) 2.44 -1.62 0.12"}, "run_times": ["a search for a fragment's poses with the learned potential PET-MAD (73 atoms): 408 s on 16 vCPUs (Intel Xeon).", "relaxations with a learned potential, and not DFT (73 atoms): 17 s on one shared H100.", "rev-vdW-DF2 relaxation of a slab, 6 runs (64 to 73 atoms): 29 to 352 s each on 16 vCPUs (AMD EPYC).", "rev-vdW-DF2 single point on a slab, with a search for lower electronic states, 3 runs (64 to 73 atoms): 20 to 319 s each on 16 vCPUs (AMD EPYC).", "r²SCAN+rVV10 single point on a slab, with a search for lower electronic states, 2 runs (64 to 73 atoms): 161 to 166 s each on 16 vCPUs (AMD EPYC).", "optB88-vdW single point on a slab, with a search for lower electronic states, 2 runs (64 to 73 atoms): 41 to 53 s each on 16 vCPUs (AMD EPYC).", "RPBE single point on a slab, with a search for lower electronic states, 2 runs (64 to 73 atoms): 45 to 95 s each on 16 vCPUs (AMD EPYC).", "rev-vdW-DF2 force constants of an adsorbate by finite differences in the DFT code, 2 runs (73 atoms): 547 to 590 s each on 16 vCPUs (AMD EPYC, Intel Xeon)."]}